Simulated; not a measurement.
{"formula": "Rb2Au2PaTe4", "space_group": "C2/m", "property": "electric field gradients and quadrupole couplings", "method": {"name": "r²SCAN+rVV10", "program": "dft", "known_error": "These runs use the DFT code's usual PAW data, as the ground state did."}, "notes": ["The gradients are for atoms at rest. Vzz is the tensor's principal value of largest size. A coupling is the size of eQVzz/h, for the isotope's tabulated quadrupole moment Q (Stone, IAEA, INDC(NDS)-0833, 2021). A site's number counts its element's sites in the structure's order.", "Spin–orbit coupling is left out, which can move the gradients at and beside Au, Pa and Te. In our tests it moved some heavy elements' by next to nothing, and Bi's in Bi₂Se₃ by over half.", "The gradients are those of the magnetic state, whose order, uneven filling of the orbitals or slight distortion can give a site a gradient or an asymmetry that the structure's symmetry forbids. Where it makes a site's atoms differ, the largest is given. An NQR line leaves out the hyperfine field of that order, which would split it.", "The remaining notes are on the crystal's structure and ground state.", "Few compounds of Pa have been made, so a missing competing phase is likelier than usual.", "A partly filled 5f shell has several states in r²SCAN, and a calculation can end in one that is up to 0.1 eV per atom above the lowest, with another gap and another ranking of the magnetic orders.", "Spin–orbit coupling, which is left out, splits the 5f bands of protactinium, and may change the band gap markedly.", "With moments on an open 5f shell, the gap in r²SCAN+rVV10 was typically one to two thirds of HSE06's in our tests, both without spin–orbit coupling, which may narrow them.", "r²SCAN+rVV10 can choose the wrong magnetic order, or give one to a crystal that really has none."], "caution": "Some of these results are doubtful; see the notes after them.", "values": {"sites": {"Rb": {"Vzz_1e21_V_per_m2": 1.04, "asymmetry": 0.88, "isotope": "87Rb", "quadrupole_coupling_size_MHz": 3.35, "highest_NQR_line_MHz": 1.88}, "Au": {"Vzz_1e21_V_per_m2": 40.9, "asymmetry": 0.29, "Vzz_axis": "at 84° to its shortest bond (to Te)", "isotope": "197Au", "quadrupole_coupling_size_MHz": 540, "highest_NQR_line_MHz": 274}, "Pa": {"Vzz_1e21_V_per_m2": null}, "Te1": {"Vzz_1e21_V_per_m2": 28.3, "asymmetry": 0.98}, "Te2": {"Vzz_1e21_V_per_m2": 24.8, "asymmetry": 0.08}}}, "structure": {"cell": {"a": 17.81, "b": 4.586, "c": 8.172, "beta": 112.03}, "sites": [["Rb", "4i", 0.1422, 0, 0.5966], ["Au", "4i", 0.3682, 0, 0.78], ["Pa", "2a", 0, 0, 0], ["Te", "4i", 0.1936, 0, 0.1526], ["Te", "4i", 0.4841, 0, 0.2472]], "relaxed_in": "r²SCAN+rVV10", "starting_structure": "a calculated one from the Alexandria database"}, "ground_state": {"method": "r²SCAN+rVV10", "program": "dft", "energy_above_hull_meV_per_atom": 23, "magnetic_order": "antiferromagnetic", "kind_of_order_is_decided_in_this_method": false}, "notes_on_the_results": {"notes": ["In 10²¹ V/m², Vzz comes out as +15.5 (asymmetry 0.24) at Pa. That isn't given as a value, since the f shell may be partly filled, and this calculation can't be relied on for which of its orbitals are filled.", "By Löwdin's projections in the DFT code, Au's d orbitals hold 9.72 electrons, and dxy + dx²−y² − (dxz + dyz)/2 − dz² is −0.06, with z along the axis of Vzz. These counts move charge from anions to cations, so they compare only between sites with like neighbours, and to about 0.03 electron. A positive imbalance makes Vzz more positive, but uneven p orbitals, which aren't counted, often outweigh it.", "The gradient at Au is less sure than the known error says. Those of linear gold(I) were 11 to 38% too small, and those of square-planar gold(III) up to 1.9 mm/s off, most of all where the measured one is near zero.", "Where the asymmetry is near 1, Vzz's sign and axis say little.", "The remaining notes are on the crystal's structure and ground state.", "The ground state's moments on protactinium are the spins alone, without the orbital moments that spin–orbit coupling brings. The real moments on protactinium, and their order, may be quite different, or they may vanish.", "The magnetic order is undecided, since the lowest states are too close to rank with confidence."]}, "run_times": {"this_property": ["r²SCAN+rVV10 single point with electric field gradients, 3 runs (18 atoms, 180 k-points, spin-polarised): 2.6 to 5.2 min each on 16 vCPUs (Intel Xeon), summing to 11 min.", "r²SCAN+rVV10 search for the lowest filling of the orbitals with electric field gradients (18 atoms, 180 k-points, spin-polarised): 11 min on 16 vCPUs (Intel Xeon).", "r²SCAN+rVV10 single point (18 atoms, 180 k-points, spin-polarised): 4.8 min on 16 vCPUs (Intel Xeon).", "Together these used 7.1 vCPU-hours."]}}